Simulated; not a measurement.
{"fragment": "AlH2(Me-amd)", "formula": "AlC4H11N2", "abbreviations": {"Me-amd": "N,N'-dimethylacetamidinate, C4H9N2"}, "face": "IrAl(110)", "about": "Part of a network of reactions for the thermal atomic layer deposition of IrAl on itself. The slab was cut from the crystal at rev-vdW-DF2's lattice (a = 3.006 Å), and is 6.5 Å thick, with its lowest 50% of atoms held and Al and Ir outermost. In rev-vdW-DF2 it had the lowest surface energy, by only 1 to 3%, of 8 endings of 5 low-index faces that aren't polar, each in its smallest cell, at chemical potentials midway between those of the film's equilibria with its two neighbouring solids. In rev-vdW-DF2's tests of this slab with Cl, CO and an adatom, a finer k-mesh than the energies' moved an energy of adsorption by up to 0.04 eV (2.2%), a wider cell (where the site was the same) by 0.02 eV (1.0%), and more held layers by 0.08 eV (4.1%), where the percentages are of those energies' mean size.", "method": "Plane-wave PAW DFT. rev-vdW-DF2 made the structures and vibrations, from starts that learned potentials proposed, and r²SCAN+rVV10, optB88-vdW and RPBE are single points on those structures. optB88-vdW is close kin to rev-vdW-DF2, so their agreement shows little, and RPBE has no dispersion, so it binds large fragments too weakly. A star marks what is adsorbed. Each fragment is alone in its cell on a clean face, where a film that grows is crowded and rough. Energies are electronic, with no zero-point energy unless they say so. The slab is Al32Ir32, with its lowest 32 atoms held, in a cell of 1.02 nm² by 25 Å, with a dipole correction. Its k-mesh is 2×2 shifted for structures and 3×3 for energies, which are extrapolated from a Gaussian smearing of 0.2 eV. Each energy had a search for lower electronic states. rev-vdW-DF2's also tested for a magnet, and the other methods have spin only where it found one. Free molecules and solids were relaxed in rev-vdW-DF2 too, in cells and meshes of their own, and each method has one cutoff for them and the slab. Atoms count as bonded within 1.22 times the sum of their covalent radii plus 0.1 Å, and hollows of different stacking aren't told apart. Wavenumbers are with the slab held still, so by the reduced mass the stretch of a bond to one of its atoms is too low, by up to about half where that atom is much the lighter.", "search": "The learned potential PET-MAD relaxed 112 starts, which were made by docking it at random sites. It then tried 96 changes to the lowest. Another learned potential relaxed 144 more starts. DFT relaxed 4 of the proposed structures. Its state came from none of those searches' starts, but from a second search or a saddle's descent.", "known_errors": ["Against 9 binding energies of H, O and small molecules on Ru, Rh and Ir, derived from measurements, the mean absolute error was 0.33 eV (29% of the mean size) in rev-vdW-DF2, 0.49 (43%) in r²SCAN+rVV10, 0.33 (29%) in optB88-vdW and 0.29 (25%) in RPBE. In rev-vdW-DF2, all of them were too strong. RPBE's error is mostly that of NH₃ and two alkanes, which it binds too weakly or not at all. In rev-vdW-DF2, 7 differences between them of over 0.2 eV (0.61 on average) were 25% off, and 100% had the right sign. So rev-vdW-DF2 missed our pass mark (0.2 eV and 25%, with differences under 50% off and 85% right in sign). Trends between faces are barely tested. No measured case had a halogen, a precursor or a large ligand, or was on Mo or a compound.", "In all 26 whole reactions that were checked against tabulated enthalpies (of metal halides, carbonyls and RuO₄), all four methods put the way from the gaseous precursor to the film too far uphill, by a mean 1.6 to 1.9 eV a molecule (47% to 57% of the mean size). Their spread doesn't show this error, and how it's shared among the steps is unknown.", "A random 75 early fragments were searched again, about three times as hard and from another seed. In rev-vdW-DF2 that found a state over 0.1 eV lower (3% of a mean formation energy) in 6 of them, by at most 0.8 eV. The larger ones among them had had about 50 to 65 starts on PET-MAD, where later ones have 112."], "first_starts_that_became_something_else_on_PET-MAD": {"AlH(Me-amd)* + H*": 57, "Al(Me-amd)* + 2 H*": 7, "AlH* + Me-amd* + H*": 1}, "adsorption_energy_eV": {"reaction": "AlH2(Me-amd)(g) → AlH2(Me-amd)*", "rev-vdW-DF2": -3.91, "r²SCAN+rVV10": -4.53, "optB88-vdW": -3.75, "RPBE": -3.07, "range": "1.46 eV, 38% of their mean size (0.78 eV without RPBE)", "signs": "agree"}, "formation_energy_eV": {"reaction": "Al(solid) + 4 CH4(g) + 2 NH3(g) → AlH2(Me-amd)* + 5.5 H2(g)", "rev-vdW-DF2": 0.2, "r²SCAN+rVV10": 0.23, "optB88-vdW": 0.09, "RPBE": 1.91, "range": "1.82 eV, 300% of their mean size (0.14 eV without RPBE)", "signs": "agree"}, "desorption": {"about": "Whole, by detailed balance with an ideal gas, assuming that every collision sticks with no barrier, on 15 sites a nm². It may react sooner. The adsorbate's atoms vibrate harmonically on a rigid slab, with imaginary modes and those under 50 cm⁻¹ raised to that, which understates the entropy of what is loosely bound.", "°C": [200, 300, 400], "rev-vdW-DF2_zero_point_change_on_adsorbing_eV": 0.03, "free_energy_of_adsorption_at_10_Pa_eV": {"rev-vdW-DF2": [-2.57, -2.31, -2.04], "r²SCAN+rVV10": [-3.19, -2.92, -2.66], "optB88-vdW": [-2.41, -2.14, -1.88], "RPBE": [-1.73, -1.47, -1.21]}, "log10_rate_constant_per_s": {"rev-vdW-DF2": [-23.5, -16.4, -11.5], "r²SCAN+rVV10": [-30.1, -21.9, -16.1], "optB88-vdW": [-21.8, -15.0, -10.3], "RPBE": [-14.6, -9.1, -5.3], "range": [15.5, 12.8, 10.8], "range_without_RPBE": [8.3, 6.9, 5.8]}}, "in_rev-vdW-DF2": {"bonded": "Al to 2 Al and 2 Ir; H to 1 Ir (×2)", "bonds_to_the_slab_Å": {"Al1–Ir(s)": [2.48, 2.48], "Al1–Al(s)": [2.91, 3.06], "H17–Ir(s)": [1.64], "H18–Ir(s)": [1.64]}, "own_bonds_Å": {"Al1–N6": 1.91, "C2–N6": 1.45, "Al1–C7": 2.34, "N6–C7": 1.34, "C7–C8": 1.49, "Al1–N12": 1.92, "C7–N12": 1.34, "N12–C13": 1.45}, "bader_charge_e": 0.96, "bader_charges_e": {"Al1": 2.25, "C2": 0.37, "N6": -1.37, "C7": 0.98, "C8": 0.02, "N12": -1.36, "C13": 0.36}, "work_function_eV": {"clean": 5.22, "with_it": 3.36}, "d_band_centre_of_the_bonded_atoms_when_clean_eV": -1.69, "largest_move_of_a_slab_atom_Å": 0.2, "wavenumbers_cm-1": "34 41 43 66 73 85 98 123 141 159 199 240 248 260 270 280 343 516 562 586 593 667 671 803 937 1013 1065 1088 1107 1129 1142 1262 1349 1387 1407 1424 1424 1441 1443 1446 1448 1496 1517 1935 1940 2895 2901 2941 2949 2952 3003 3008 3008 3059", "poses_and_their_eV_above_it_on_the_structures_mesh": [["Al to 2 Al and 2 Ir; H to 1 Ir (×2)", 0.0], ["Al to 2 Al and 2 Ir; N to 1 Al; C to 1 Al and 1 Ir; N to 1 Al and 1 Ir; H to 1 Ir", 1.08]], "structure_Å": "Al1 0.00 0.00 1.88; C2 -2.03 1.41 3.93; H3 -2.59 1.80 3.07; H4 -1.70 2.27 4.53; H5 -2.72 0.80 4.53; N6 -0.91 0.63 3.44; C7 -0.02 0.01 4.22; C8 -0.05 0.03 5.71; H9 0.01 1.07 6.07; H10 0.77 -0.54 6.15; H11 -1.01 -0.38 6.07; N12 0.89 -0.62 3.46; C13 2.01 -1.40 3.96; H14 1.68 -2.27 4.56; H15 2.70 -0.80 4.57; H16 2.58 -1.78 3.10; H17 -0.77 -1.85 1.49; H18 1.49 1.34 1.49; Al(s) -1.72 1.22 -0.12; Al(s) 1.88 -1.33 -0.13; Ir(s) -0.82 -1.30 -0.06; Ir(s) 0.95 1.21 -0.06"}, "notes_on_the_results": {"doubts": ["It is 1.08 eV higher in rev-vdW-DF2 in the lowest pose found with no bond past the usual limit."]}, "run_times": ["a search for a fragment's poses with the learned potential PET-MAD (82 atoms): 436 s on 16 vCPUs (AMD EPYC).", "relaxations with a learned potential, and not DFT (82 atoms): 35 s on one shared H100.", "rev-vdW-DF2 relaxation of a slab, 5 runs (64 to 82 atoms): 18 to 144 s each on 16 vCPUs (AMD EPYC).", "rev-vdW-DF2 single point on a slab, with a search for lower electronic states, 3 runs (64 to 82 atoms): 13 to 188 s each on 16 vCPUs (AMD EPYC).", "r²SCAN+rVV10 single point on a slab, with a search for lower electronic states, 2 runs (64 to 82 atoms): 79 to 322 s each on 16 vCPUs (AMD EPYC, Intel Xeon).", "optB88-vdW single point on a slab, with a search for lower electronic states, 2 runs (64 to 82 atoms): 30 to 34 s each on 16 vCPUs (AMD EPYC).", "RPBE single point on a slab, with a search for lower electronic states, 2 runs (64 to 82 atoms): 19 to 47 s each on 16 vCPUs (AMD EPYC, Intel Xeon).", "rev-vdW-DF2 force constants of an adsorbate by finite differences in the DFT code, 3 runs (82 atoms): 460 to 1,860 s each on 16 vCPUs (AMD EPYC, Intel Xeon)."]}